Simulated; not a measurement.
{"formula": "CaCO3", "space_group": "Pnma", "property": "band gap under pressure", "method": {"name": "r²SCAN, from cells of slightly less and more volume with the shape and atoms relaxed, at 0 K", "program": "dft", "known_error": "In our tests of r²SCAN on nine mostly stiff crystals without moments, the gap's dE/d ln V was on average 1.0 eV from the measured one and its dE/dP 7 meV per GPa, though a soft crystal's error per GPa can be many times that."}, "notes": ["The remaining notes are on the crystal's structure and ground state.", "The gap in r²SCAN is typically 20 to 30% too narrow, by our tests."], "caution": "Some of these results are doubtful; see the notes after them.", "values": {"gap_slope_with_pressure_meV_per_GPa": -2.1, "gap_slope_with_log_volume_eV": 0.16, "least_direct_gap_slope_with_log_volume_eV": 0.13, "hydrostatic_bulk_modulus_GPa": 75.2}, "measured": ["The measured bulk modulus is 66.5 GPa, from a fitted equation of state (quoted by Vidal-Daza et al., Physics and Chemistry of Minerals, 2023).", "A bulk modulus that is fitted to volumes under pressure depends on how fast the fit lets it rise with pressure, and can be off by several per cent. At room temperature it also tends to lie below its value at 0 K.", "Measured: bulk modulus 64.8 GPa (aragonite, powder, K0' = 4, high-pressure X-ray diffraction).", "Measured: bulk modulus 65.4 GPa (aragonite, powder, 298 K, high-pressure synchrotron X-ray diffraction)."], "structure": {"cell": {"a": 5.694, "b": 4.956, "c": 7.945}, "sites": [["Ca", "4c", 0.2404, 0.25, 0.0848], ["C", "4c", 0.0866, 0.25, 0.7377], ["O", "4c", 0.0972, 0.25, 0.5769], ["O", "8d", 0.0884, 0.0258, 0.8195]], "relaxed_in": "r²SCAN", "starting_structure": "a measured one from the Crystallography Open Database"}, "ground_state": {"method": "r²SCAN", "program": "dft", "energy_above_hull_meV_per_atom": 0, "band_gap_eV": 4.9, "magnetic_order": "none"}, "notes_on_the_results": {"notes": ["With 2% less and more volume (steps of 0.02 in ln V), and the shape and atoms relaxed, the pressure changes by +1.58 and −1.43 GPa, which is a bulk modulus of 75.2 GPa. Each 1% of volume changes a by 0.48%, b by 0.21% and c by 0.31%.", "The r²SCAN gap changes by −4 meV when squeezed and by +2 meV when stretched, so dE/d ln V is 0.16 eV and dE/dP is −2.1 meV per GPa.", "The least direct gap changes by −4 meV when squeezed and by +2 meV when stretched, so its dE/d ln V is 0.13 eV and its dE/dP is −1.8 meV per GPa.", "A slope of under 1 eV in the volume is within the method's error, so even its sign is unsure."]}, "run_times": {"this_property": ["r²SCAN relaxation in a fixed cell, 8 runs (20 atoms, 180 k-points): from 9 s (1 step) to 19 s (5 steps) on 16 vCPUs, summing to 1.7 min.", "r²SCAN single point with band energies, 3 runs (20 atoms, 54 k-points): from 7 s (bands at 60 k-points) to 11 s (bands at 55 k-points) on 16 vCPUs (AMD EPYC), summing to 26 s.", "Together these used 34 vCPU-minutes."]}}